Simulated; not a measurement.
{"formula": "BaAg2SiTe2Se2", "space_group": "Fmm2", "property": "band gap", "method": {"name": "HSE06, without phonons or spin–orbit coupling, but for the values that name the coupling", "program": "dft", "known_error": "In our tests on 80 compounds of Cu or Ag, HSE06 missed the measured gap by 0.35 eV on average, and was usually too narrow."}, "notes": ["The change that spin–orbit coupling makes to the gap is from HSE06 made self-consistent with it.", "Coordinates of k are in the reciprocal axes of the conventional cell."], "structure": {"cell": {"a": 10.083, "b": 10.691, "c": 8.472}, "sites": [["Ag", "8b", 0.25, 0.25, 0], ["Ba", "4a", 0, 0, 0.2332], ["Si", "4a", 0, 0, 0.7167], ["Te", "8c", 0, 0.194, 0.8845], ["Se", "8d", 0.1884, 0, 0.5708]], "relaxed_in": "r²SCAN+rVV10", "starting_structure": "a calculated one from the Open Quantum Materials Database"}, "values": {"band_gap_eV": 1.22, "gap_type": "indirect", "valence_top_at": "zone-boundary point k = (0, 0, 1)", "conduction_bottom_at": "Γ", "least_direct_gap_eV": 1.28, "least_direct_gap_at": "zone-boundary point k = (0, 0, 1)", "band_gap_with_spin_orbit_eV": 1.21, "least_direct_gap_with_spin_orbit_eV": 1.28}, "ground_state": {"method": "r²SCAN+rVV10", "program": "dft", "energy_above_hull_meV_per_atom": 45, "band_gap_eV": 0.74, "band_gap_with_spin_orbit_eV": 0.74, "magnetic_order": "none"}, "run_times": {"this_property": ["HSE06 single point, 3 runs (8 atoms): from 6 s (16 k-points) to 21 s (4×4×4 k-mesh) on 16 vCPUs (AMD EPYC), summing to 46 s.", "HSE06+SOC single point (8 atoms, 16 k-points): 51 s on 16 vCPUs (AMD EPYC).", "Together these used 26 vCPU-minutes."]}}